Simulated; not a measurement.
{"formula": "Nd2GeCl2", "space_group": "P-3m1", "property": "Bader charges", "method": {"name": "r²SCAN+rVV10, with Bader's analysis of the density", "program": "our DFT code", "known_error": "In our tests on ten compounds of lanthanides with 4f in the core, our DFT code's charge on the lanthanide was 0.03 to 0.08 e higher than VASP's, and no other element's differed by more."}, "notes": ["A Bader charge is not an oxidation state: in a salt it's usually smaller, and in an alloy it also counts how the atoms share the space.", "Our own script averages the atoms' charges, and gives any maximum of the density on a bond between two like atoms of a non-metal or metalloid to those atoms.", "The remaining notes are on the crystal's structure and ground state.", "Nd is calculated as trivalent, with its 4f electrons held in the core, so their moment and levels are left out. Its PAW file is pslibrary's, regenerated with an added f projector that was set by agreement with VASP.", "Nd is really divalent in salts such as its diiodide, but is held trivalent here. So this crystal may really lie above a mixture that holds Nd²⁺."], "caution": "The crystal's structure or ground state is in some doubt; see the notes after the results.", "values": {"mean_charges_e": {"Nd": 1.74, "Ge": -1.89, "Cl": -0.79}, "mean_basin_volumes_Å3": {"Nd": 20.9, "Ge": 34.6, "Cl": 32.0}}, "structure": {"cell": {"a": 4.248, "c": 9.055}, "sites": [["Nd", "2d", "1/3", "2/3", 0.1855], ["Ge", "1a", 0, 0, 0], ["Cl", "2d", "1/3", "2/3", 0.6438]], "relaxed_in": "r²SCAN+rVV10", "starting_structure": "a calculated one from the Alexandria database"}, "ground_state": {"method": "r²SCAN+rVV10", "program": "our DFT code", "energy_above_hull_meV_per_atom": 0, "magnetic_order_without_4f_moments": "none"}, "notes_on_the_results": {"notes": ["The remaining notes are on the crystal's structure and ground state.", "In r²SCAN+rVV10, a gap as narrow as this crystal's is often half the real one, or less."]}, "run_times": {"this_property": ["Our DFT code, r²SCAN+rVV10 single point with Bader charges (5 atoms, 300 k-points): 16 s on 4 vCPUs (Intel Xeon)."]}}